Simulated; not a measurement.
{"formula": "Ca2Ir2GaGe3", "space_group": "Cm", "property": "plasma frequency and Fermi velocity", "method": {"name": "r²SCAN", "program": "The DFT code and BoltzTraP2 26.3.1", "known_error": "In our tests on 28 metals, its plasma frequencies missed the measured ones by 13% in the median and were mostly too high, most of all in the magnets Fe and FeSn, at 1.7 and 2.6 times the measured."}, "notes": ["BoltzTraP2 interpolated the bands from 1022 irreducible k-points. The sums over the Fermi surface are at 300 K, without spin–orbit coupling. The plasma frequency is Drude's, unscreened. All electrons are taken to have one mean free path λ, which isn't calculated. Correlations that make electrons heavier are left out."], "structure": {"cell": {"a": 10.598, "b": 4.117, "c": 6.935, "beta": 90.52}, "sites": [["Ca", "2a", 0, 0, 0], ["Ca", "2a", 0.135, 0, 0.5032], ["Ir", "2a", 0.2782, 0, 0.9972], ["Ir", "2a", 0.8568, 0, 0.5095], ["Ga", "2a", 0.4163, 0, 0.3025], ["Ge", "2a", 0.4173, 0, 0.6985], ["Ge", "2a", 0.7167, 0, 0.8051], ["Ge", "2a", 0.7232, 0, 0.2047]], "relaxed_in": "r²SCAN", "starting_structure": "a calculated one from the Open Quantum Materials Database"}, "values": {"plasma_frequency_eV": 4.23, "rms_fermi_velocity_1e5_m_per_s": 5.85, "resistivity_times_mean_free_path_1e-16_ohm_m2": 17.0, "lowest_plasma_frequency_eV": 3.33, "highest_plasma_frequency_eV": 5.55, "resistivity_times_mean_free_path_along_best_axis_1e-16_ohm_m2": 10.5, "resistivity_times_mean_free_path_along_worst_axis_1e-16_ohm_m2": 25.2}, "ground_state": {"method": "r²SCAN", "program": "dft", "energy_above_hull_meV_per_atom": 53, "magnetic_order": "none"}, "notes_on_the_results": {"notes": ["The plasma frequency is 5.55 eV along b, 3.43 along c and 3.33 along a, with a root mean square of 4.23. On their own k-mesh, these sums have 0.38 states per eV and atom at the Fermi level.", "The resistivity times λ is 10.5 × 10⁻¹⁶ Ω m² along b, 23.9 at 6° from [10−1] and 25.2 at 27° from the normal to the ab plane, with a harmonic mean of 17.0."]}, "run_times": {"this_property": ["r²SCAN single point with band energies, 5 runs (8 atoms, 288 k-points): from 18 s (bands at 148 k-points) to 31 s (bands at 357 k-points) on 16 vCPUs, summing to 1.9 min.", "BoltzTraP2, band interpolation and Boltzmann transport, 3 runs (8 atoms, 5 bands): from 7 s (148 irreducible k-points) to 11 s (1,022 irreducible k-points) on 4 vCPUs (Intel Xeon), summing to 26 s.", "Together these used 33 vCPU-minutes."]}}